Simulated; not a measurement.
{"formula": "CaAuCdIn", "space_group": "Cmc2_1", "property": "relaxed structure and formation energy", "method": {"name": "r²SCAN", "program": "our DFT code", "known_error": "On alloys and other crystals with few anions or none in our tests, it missed measured formation enthalpies by 0.05 eV per atom and volumes by 1.5% on average. Its competing phases and elements may have used any of our builds. Put on one zero, their energies agreed within 0.13 meV per atom in nine of ten, but about one magnetic run in fifty ended in another state."}, "notes": ["A learned potential took the relaxation's first steps, and DFT finished it. No distortion of lower symmetry was looked for, except any that an order of spins or orbitals brings, so the crystal may be unstable against one.", "The values with spin–orbit coupling rest on a further run, with no atom moved. All the others leave it out. In our tests on six compounds, our DFT code and VASP differed by 0.01 eV per atom on average in the coupling's effect on the formation energy.", "The hull is built from a list of measured and predicted phases of these elements, in the same method. Most of those were relaxed by a learned potential and then loosely by DFT, which in a few left the potential's cell as it was.", "In our tests the cohesive energies of 22 transition metals missed by 0.4 eV per atom on average, and a compound carries its elements' errors in proportion.", "The states at the Fermi level are averaged over about 0.1 eV.", "The formation energy is relative to fcc Ca, fcc Au, hcp Cd and tetragonal In.", "Our list of phases has no other structure of this formula, so none was compared."], "structure": {"cell": {"a": 4.512, "b": 10.442, "c": 7.941}, "sites": [["Ca", "4a", 0, 0.0696, 0], ["Au", "4a", 0, 0.2206, 0.4969], ["Cd", "4a", 0, 0.3649, 0.1938], ["In", "4a", 0, 0.3594, 0.8019]], "relaxed_in": "r²SCAN", "before_relaxation": {"source": "a calculated one from the Open Quantum Materials Database", "space_group": "Cmc2_1", "cell": {"a": 4.566, "b": 10.541, "c": 7.954}, "sites": [["Ca", "4a", 0, 0.0711, 0], ["Au", "4a", 0, 0.2197, 0.497], ["Cd", "4a", 0, 0.3671, 0.1941], ["In", "4a", 0, 0.3612, 0.8025]]}}, "values": {"formation_energy_eV_per_atom": -0.59, "energy_above_hull_meV_per_atom": 0, "cohesive_energy_eV_per_atom": 2.83, "band_gap_eV": 0.0, "states_at_fermi_level_per_eV_per_atom": 0.39, "unenhanced_sommerfeld_coefficient_mJ_per_K2_per_mol_of_atoms": 0.91, "density_g_per_cm3": 8.24, "volume_Å3_per_atom": 23.38, "magnetic_order": "none", "formation_energy_with_spin_orbit_eV_per_atom": -0.604, "band_gap_with_spin_orbit_eV": 0.0, "states_at_fermi_level_with_spin_orbit_per_eV_per_atom": 0.38, "dimensions_of_bonding": 3, "is_polar": true, "nearest_neighbours_Å": {"Au–In": 2.82, "Au–Cd": 2.84, "Ca–Au": 3.03}, "neighbours": {"Ca": "3 Au (1 at 3.03 and 2 at 3.14 Å), 5 In (2 at 3.37, 1 at 3.41 and 2 at 3.52 Å) and 5 Cd (2 at 3.39, 1 at 3.45 and 2 at 3.47 Å)", "Au": "3 In (1 at 2.82 and 2 at 2.86 Å), 3 Cd (1 at 2.84 and 2 at 2.89 Å) and 3 Ca (1 at 3.03 and 2 at 3.14 Å)", "Cd": "3 Au (1 at 2.84 and 2 at 2.89 Å), 4 In (1 at 3.00, 1 at 3.11 and 2 at 3.36 Å) and 5 Ca (2 at 3.39, 1 at 3.45 and 2 at 3.47 Å)", "In": "3 Au (1 at 2.82 and 2 at 2.86 Å), 4 Cd (1 at 3.00, 1 at 3.11 and 2 at 3.36 Å) and 5 Ca (2 at 3.37, 1 at 3.41 and 2 at 3.52 Å)"}, "lowest_mixture_of_other_formulas": [{"formula": "Ca2Au2CdIn3", "space_group": "Cm", "share_of_atoms": 0.667, "formation_energy_eV_per_atom": -0.614, "structure_is_from": "OQMD"}, {"formula": "CaAuCd2", "space_group": "Cmcm", "share_of_atoms": 0.333, "formation_energy_eV_per_atom": -0.524, "structure_is_from": "OQMD"}], "energy_above_that_mixture_meV_per_atom": -6}, "notes_on_the_results": {"notes": ["The relaxed crystal is itself among the listed phases, one from OQMD.", "No lower state came from starting with parallel spins."]}, "run_times": {"relaxation_and_ground_state": ["The learned potential PET-MAD, first guess at the structure, which DFT may not use (8 atoms): 14 s on 4 vCPUs (AMD EPYC).", "Our DFT code, r²SCAN single point, 5 runs (8 atoms): from 8 s (75 k-points, spin-polarised) to 23 s (480 k-points) on 4 vCPUs (AMD EPYC), summing to 73 s.", "Our DFT code, r²SCAN relaxation, 2 runs (8 atoms): 11 s (480 k-points, 4 steps) and 14 s (240 k-points, 5 steps) on 16 vCPUs.", "Our DFT code, r²SCAN single point with band energies (8 atoms, 240 k-points, bands at 244 k-points): 20 s on 16 vCPUs (AMD EPYC).", "Our DFT code, r²SCAN single point with density of states (8 atoms, 108 k-points, 864-point k-mesh for the density of states): 27 s on 4 vCPUs (AMD EPYC).", "Our DFT code, r²SCAN+SOC single point with density of states (8 atoms, 108 k-points, 864-point k-mesh for the density of states): 25 s on 16 vCPUs (AMD EPYC).", "Together these used 26 vCPU-minutes."]}}